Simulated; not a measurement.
{"material": "amorphous SiO₂/largely crystalline HfO₂ with an oxide layer of 75% Yb and 25% Be", "family": "dipole layers between amorphous silica and largely crystalline hafnia", "design": {"dopant": "Be", "codopant": "Yb", "share": 75}, "added_cations_1e14_per_cm2": {"Be": 1.81, "Yb": 5.44}, "method": "Learned potentials made this structure. NEP89 quenched the two films, and PET-MAD relaxed them, and then, with every mass set to 25 u, melted the middle of the stack at 5000 K, held it at 3200 K for 4.5 ps, cooled it to 1400 K in 9 ps and then to 100 K, and relaxed it. r²SCAN in VASP at 420 eV (PAW, Γ point, dipole correction) then relaxed it for up to 12 steps, towards 0.12 eV/Å. Atoms tagged 0 stayed where the potentials put them, and those tagged 2 moved as one body. A threshold shift is the vacuum step of a blank, which is the same stack with a layer of HfO₂, less this stack's. The learned potential is poor for open 4f shells, so it melted Lu in place of Yb, and only the DFT relaxation tells the two apart. There Yb is trivalent, with its 4f electrons held in the core, so their levels are left out of the gap. Our DFT code has no PAW file of Eu, Gd or Yb with 4f in the core, so VASP calculated these cells. The undoped ones are our DFT code's.", "check_against_measurements": "This method missed its check: for six elements, differences between mean shifts were 0.32 V off, where 0.25 was allowed and predicting no change gives 0.44. That supports a large change's direction, and not its size. The other quantities are unchecked. No measured shift was compared for Be. No measured shift was compared for Yb.", "limits": "There is no silicon channel, gate metal or fixed charge, and the layer was put at the interface by hand. The potentials have no explicit long-range electrostatics. PET-MAD's energies favour large dipoles more than r²SCAN's do, so it probably exaggerates differences between layers. The slab's free faces can set its gap. The melt's height is fixed by an assumed volume for each oxide, which the added thickness mostly repeats.", "note": "This is one small glass. Its step scatters from glass to glass by 0.6 to 1.2 V, depending on the layer, so only the mean of many is a prediction. A state's shares are of its weight inside VASP's PAW spheres, and another division would give other shares.", "zero_of_the_shifts": "The blank only adds HfO₂ to HfO₂, which should shift nothing, yet its vacuum step lies 0.26 ± 0.05 V from that of the stack with no layer, for an unknown cause. So the zero of these shifts is unsure by about that much, and those from the blank were mostly more negative than the measured ones.", "threshold_shift_of_all_cells_V": {"mean": -0.31, "standard_error": 0.082, "cells": 125, "mean_from_the_stack_with_no_layer": -0.051}, "r2SCAN": {"vacuum_step_hafnia_less_silica_eV": -2.108, "slab_gap_eV": 3.624, "highest_filled_state_shares": {"O": 0.94, "Si": 0.0, "Hf": 0.02, "Yb": 0.03, "Be": 0.0}, "lowest_empty_state_shares": {"O": 0.18, "Si": 0.0, "Hf": 0.82, "Yb": 0.0, "Be": 0.0}, "threshold_shift_V": 0.433, "largest_force_left_eV_per_angstrom": 0.08, "dopants": {"Be": {"effective_coordination_number": 3.87, "oxygen_bond_angstrom": 1.665, "share_of_its_oxygens_on_Si": 0.5, "share_of_its_oxygens_on_Hf": 0.62}, "Yb": {"effective_coordination_number": 4.88, "oxygen_bond_angstrom": 2.22, "share_of_its_oxygens_on_Si": 0.62, "share_of_its_oxygens_on_Hf": 0.46}}, "Si_O_Si_bridges": 39, "oxygens_on_one_Si": 18, "O_O_bonds": 0}, "structure_from_the_learned_potentials": {"cell_angstrom": [10.5, 10.5, 29.0], "elements": "O O O Si O O O Si Si Si O O O O Si O O O O O O O O O O Si Si O O O Si Si O Si O O Si O O O Si Si Si O Si O O Si O O O O O O O O Si O Si O O Si Si O Si O Si Si O Si O O O Hf O O Hf O O Hf O O O Hf O O Hf Hf Hf O O Hf Hf O O O Hf Hf O O O O O O O Hf O Hf Hf Hf O O O O O O O Hf O O Hf O O Hf O Hf O O O Hf Hf O Hf O O O O O O O O Hf Hf O O O Yb O O O Be Yb O O Be Yb Yb O O Yb O O Yb", "tags": "1001110110101101100000101001101011100010000010100111001000101100001101112212211111121222211122112122221221111212122211112211211111112121122221211111111111111111111", "positions_angstrom": [[9.806, 10.202, 16.272], [8.244, 7.063, 5.289], [1.873, 1.411, 7.108], [2.123, 4.529, 10.936], [2.022, 4.869, 12.487], [2.247, 6.054, 10.256], [1.326, 9.439, 7.377], [7.459, 5.458, 11.277], [10.222, 2.856, 9.739], [7.905, 9.722, 8.584], [7.082, 2.796, 14.809], [9.821, 8.393, 6.567], [7.521, 7.163, 13.961], [0.049, 1.049, 14.029], [4.308, 3.884, 6.497], [2.931, 8.434, 11.99], [3.638, 4.006, 10.652], [9.495, 9.501, 8.914], [7.973, 9.884, 5.374], [5.726, 4.216, 5.774], [7.394, 2.097, 5.641], [3.8, 10.243, 7.602], [6.567, 8.986, 12.333], [7.485, 3.846, 7.69], [7.335, 5.624, 9.643], [7.238, 3.66, 6.078], [0.405, 1.994, 6.857], [9.662, 1.945, 10.922], [7.304, 3.851, 11.891], [1.698, 5.361, 7.844], [6.272, 7.535, 13.029], [2.68, 9.256, 8.225], [1.179, 3.467, 10.175], [3.118, 9.87, 11.29], [6.847, 1.16, 11.901], [7.784, 0.582, 7.703], [1.443, 4.853, 6.313], [3.001, 4.612, 5.803], [6.826, 3.656, 17.348], [8.394, 4.509, 5.299], [8.338, 4.94, 8.548], [3.43, 1.327, 7.498], [1.965, 6.646, 8.783], [0.536, 7.417, 8.84], [6.267, 10.161, 11.293], [4.382, 4.26, 8.101], [9.36, 4.202, 9.53], [0.031, 8.687, 7.97], [7.431, 8.528, 7.546], [2.457, 9.737, 9.773], [2.584, 0.546, 12.258], [8.83, 5.952, 11.876], [0.649, 3.451, 6.221], [0.347, 5.81, 5.51], [7.067, 9.854, 9.929], [4.195, 2.248, 6.41], [9.213, 5.822, 5.825], [9.158, 5.789, 7.452], [5.516, 3.182, 14.61], [9.852, 1.128, 5.977], [4.706, 10.272, 11.01], [10.24, 10.077, 14.71], [8.248, 0.815, 6.15], [3.086, 7.684, 8.164], [8.273, 8.459, 6.13], [10.147, 2.132, 8.253], [0.081, 3.445, 15.079], [4.393, 3.304, 9.432], [3.798, 1.894, 8.97], [6.152, 2.692, 11.743], [9.748, 3.65, 13.709], [6.157, 6.32, 11.874], [9.242, 0.997, 21.435], [5.318, 9.834, 22.136], [6.175, 2.605, 19.619], [4.044, 2.691, 23.334], [5.517, 6.154, 21.823], [6.352, 8.249, 18.039], [9.513, 7.848, 20.95], [0.186, 2.763, 18.112], [4.307, 7.777, 16.98], [9.405, 7.388, 15.525], [8.643, 2.132, 18.849], [2.937, 7.717, 23.08], [1.625, 2.882, 15.072], [1.15, 4.367, 21.641], [5.411, 2.621, 21.793], [7.871, 0.954, 22.972], [0.48, 6.363, 21.623], [0.93, 9.798, 19.735], [4.277, 4.604, 17.551], [5.525, 9.529, 16.514], [2.697, 4.37, 22.943], [3.498, 9.672, 23.529], [8.951, 3.832, 21.091], [7.26, 6.769, 20.802], [0.079, 2.565, 21.9], [2.369, 0.814, 19.455], [6.117, 8.102, 22.625], [6.966, 5.942, 23.321], [3.904, 4.274, 21.298], [6.432, 4.34, 21.416], [6.08, 9.287, 20.217], [8.831, 9.475, 22.934], [1.243, 8.312, 22.171], [7.842, 4.02, 19.283], [3.838, 10.003, 15.43], [2.7, 8.285, 15.705], [7.267, 0.736, 19.376], [8.092, 7.576, 22.495], [4.904, 7.506, 13.852], [9.24, 2.624, 23.453], [7.01, 9.114, 15.514], [1.566, 2.7, 23.506], [1.668, 6.125, 23.384], [1.221, 0.708, 21.965], [3.602, 9.831, 18.912], [7.924, 7.852, 19.246], [0.864, 2.302, 19.97], [1.248, 0.943, 17.78], [10.329, 9.804, 21.372], [3.971, 7.744, 21.422], [1.526, 8.288, 17.23], [5.091, 2.607, 17.716], [6.255, 0.011, 23.711], [3.07, 4.796, 19.374], [1.738, 4.093, 17.839], [6.048, 0.677, 17.744], [4.537, 2.357, 15.7], [4.606, 8.158, 19.216], [0.1, 9.443, 17.882], [1.792, 6.163, 20.004], [8.004, 4.268, 22.819], [5.05, 4.713, 14.973], [6.534, 0.893, 21.407], [9.644, 4.497, 18.473], [9.635, 7.623, 18.223], [6.765, 2.706, 23.302], [9.396, 6.0, 22.831], [3.921, 0.895, 21.458], [4.122, 5.982, 23.342], [9.47, 6.02, 16.958], [2.797, 1.09, 23.104], [9.574, 2.832, 16.235], [0.314, 5.026, 15.613], [3.557, 2.446, 19.014], [2.356, 0.871, 14.251], [4.695, 6.146, 19.605], [8.712, 9.821, 19.225], [8.064, 5.108, 15.762], [7.892, 3.492, 15.999], [6.016, 5.787, 16.686], [1.301, 9.482, 14.686], [7.62, 5.962, 18.282], [8.237, 8.403, 14.768], [2.742, 4.583, 15.874], [8.972, 1.856, 12.822], [5.136, 2.814, 13.026], [5.751, 2.849, 10.197], [3.305, 6.609, 12.781], [2.576, 6.502, 14.839], [9.083, 9.419, 13.849], [9.244, 5.877, 13.904]]}, "structure_after_r2SCAN": {"cell_angstrom": [10.5, 10.5, 29.0], "elements": "O O O Si O O O Si Si Si O O O O Si O O O O O O O O O O Si Si O O O Si Si O Si O O Si O O O Si Si Si O Si O O Si O O O O O O O O Si O Si O O Si Si O Si O Si Si O Si O O O Hf O O Hf O O Hf O O O Hf O O Hf Hf Hf O O Hf Hf O O O Hf Hf O O O O O O O Hf O Hf Hf Hf O O O O O O O Hf O O Hf O O Hf O Hf O O O Hf Hf O Hf O O O O O O O O Hf Hf O O O Yb O O O Be Yb O O Be Yb Yb O O Yb O O Yb", "tags": "1001110110101101100000101001101011100010000010100111001000101100001101112212211111121222211122112122221221111212122211112211211111112121122221211111111111111111111", "positions_angstrom": [[10.166, 10.297, 16.01], [8.244, 7.063, 5.289], [1.873, 1.411, 7.108], [2.181, 4.54, 10.928], [2.164, 4.945, 12.474], [2.318, 6.061, 10.243], [1.326, 9.439, 7.377], [7.437, 5.63, 11.157], [10.233, 2.869, 9.733], [7.905, 9.722, 8.584], [7.39, 2.848, 14.46], [9.821, 8.393, 6.567], [7.805, 7.339, 13.749], [0.442, 1.25, 13.906], [4.308, 3.884, 6.497], [3.326, 8.439, 11.962], [3.702, 4.0, 10.649], [9.495, 9.501, 8.914], [7.973, 9.884, 5.374], [5.726, 4.216, 5.774], [7.394, 2.097, 5.641], [3.8, 10.243, 7.602], [6.613, 9.212, 12.377], [7.485, 3.846, 7.69], [7.279, 5.702, 9.536], [7.238, 3.66, 6.078], [0.405, 1.994, 6.857], [9.689, 1.934, 10.9], [7.268, 4.071, 11.764], [1.698, 5.361, 7.844], [6.45, 7.736, 13.01], [2.68, 9.256, 8.225], [1.189, 3.512, 10.187], [3.274, 9.888, 11.23], [7.002, 1.268, 11.751], [7.784, 0.582, 7.703], [1.443, 4.853, 6.313], [3.001, 4.612, 5.803], [7.225, 3.803, 16.968], [8.394, 4.509, 5.299], [8.338, 4.94, 8.548], [3.43, 1.327, 7.498], [1.965, 6.646, 8.783], [0.536, 7.417, 8.84], [6.341, 10.294, 11.238], [4.382, 4.26, 8.101], [9.339, 4.206, 9.55], [0.031, 8.687, 7.97], [7.431, 8.528, 7.546], [2.498, 9.695, 9.789], [2.715, 0.566, 12.16], [8.85, 6.148, 11.622], [0.649, 3.451, 6.221], [0.347, 5.81, 5.51], [7.105, 9.803, 9.931], [4.195, 2.248, 6.41], [9.213, 5.822, 5.825], [9.158, 5.789, 7.452], [5.81, 3.257, 14.32], [9.852, 1.128, 5.977], [4.804, 10.416, 10.883], [10.659, 10.232, 14.466], [8.248, 0.815, 6.15], [3.086, 7.684, 8.164], [8.273, 8.459, 6.13], [10.147, 2.132, 8.253], [0.398, 3.523, 14.694], [4.424, 3.295, 9.402], [3.798, 1.894, 8.97], [6.303, 2.777, 11.563], [9.997, 3.705, 13.363], [6.169, 6.541, 11.828], [9.708, 1.151, 20.984], [5.784, 9.988, 21.685], [6.625, 2.756, 19.226], [4.511, 2.845, 22.883], [5.984, 6.308, 21.372], [6.799, 8.417, 17.611], [9.983, 8.004, 20.515], [0.597, 2.895, 17.69], [4.711, 7.945, 16.675], [9.793, 7.526, 15.112], [9.083, 2.295, 18.441], [3.404, 7.871, 22.629], [1.961, 3.023, 14.815], [1.616, 4.521, 21.19], [5.878, 2.775, 21.342], [8.338, 1.108, 22.521], [0.946, 6.517, 21.172], [1.391, 9.964, 19.298], [4.694, 4.758, 17.175], [5.949, 9.725, 16.176], [3.164, 4.524, 22.492], [3.965, 9.826, 23.078], [9.411, 3.985, 20.65], [7.732, 6.918, 20.367], [0.546, 2.719, 21.449], [2.806, 0.984, 19.008], [6.583, 8.256, 22.174], [7.432, 6.096, 22.87], [4.37, 4.428, 20.847], [6.898, 4.494, 20.966], [6.534, 9.42, 19.786], [9.298, 9.629, 22.483], [1.71, 8.466, 21.72], [8.271, 4.186, 18.854], [4.266, 10.168, 15.108], [3.202, 8.393, 15.275], [7.75, 0.891, 18.956], [8.559, 7.73, 22.044], [5.157, 7.622, 13.954], [9.707, 2.778, 23.002], [7.432, 9.405, 15.148], [2.033, 2.854, 23.055], [2.134, 6.279, 22.934], [1.688, 0.862, 21.514], [4.07, 10.022, 18.517], [8.343, 8.007, 18.814], [1.272, 2.436, 19.528], [1.737, 1.129, 17.331], [10.795, 9.958, 20.921], [4.438, 7.898, 20.971], [2.025, 8.382, 16.827], [5.521, 2.767, 17.39], [6.722, 0.165, 23.26], [3.524, 4.951, 18.972], [2.138, 4.257, 17.507], [6.49, 0.864, 17.362], [4.854, 2.484, 15.444], [5.027, 8.307, 18.79], [0.596, 9.469, 17.498], [2.284, 6.353, 19.602], [8.47, 4.422, 22.368], [5.419, 4.82, 14.59], [7.001, 1.047, 20.956], [10.052, 4.642, 18.041], [10.059, 7.737, 17.807], [7.232, 2.86, 22.851], [9.862, 6.154, 22.38], [4.388, 1.049, 21.007], [4.589, 6.136, 22.892], [9.832, 6.142, 16.548], [3.263, 1.244, 22.653], [9.883, 2.949, 15.877], [0.625, 5.113, 15.237], [3.983, 2.636, 18.66], [2.764, 1.046, 14.121], [5.174, 6.301, 19.19], [9.16, 9.953, 18.849], [8.407, 5.233, 15.352], [8.248, 3.623, 15.623], [6.365, 5.974, 16.258], [1.697, 9.625, 14.447], [8.027, 6.12, 17.841], [8.621, 8.604, 14.437], [3.061, 4.7, 15.562], [9.139, 1.738, 12.831], [5.26, 2.805, 12.83], [5.848, 2.875, 10.037], [3.729, 6.531, 12.566], [2.924, 6.566, 14.569], [9.452, 9.716, 13.538], [9.541, 5.967, 13.546]]}, "run_times": ["melt and quench of 2 cells with the learned potential PET-MAD, 64 runs (163 atoms): 3,358 to 9,322 s each on 4 vCPUs (AMD EPYC).", "r²SCAN relaxation in VASP, 128 runs (163 atoms): 1,114 to 22,033 s each on 16 vCPUs (AMD EPYC, Intel Xeon).", "HSE06 single point in VASP, 4 runs (163 atoms): 1,211 to 2,397 s each on 16 vCPUs (AMD EPYC, Intel Xeon)."]}